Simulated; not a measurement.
{"material": "amorphous Hf₀.₆B₀.₄O₁.₈ on GaN", "family": "amorphous insulators on GaN and silicon carbide", "design": {"channel": "GaN", "host": "Hf", "guest": "B", "share": 0.4, "nitrogen": 0}, "what": "one cell of amorphous Hf₀.₆B₀.₄O₁.₈", "formula": "Hf24B16O72", "method": "Quenched from the melt with the learned potential PET-MAD, which also gave the vibrations, and relaxed with its cell in r²SCAN (our DFT code). The gap with vibrations is from one snapshot, so its difference from the gap at rest is noisy. A gap is at Γ. It passes over one filled level for every 20 anions, and up to as many empty ones that are spread over fewer than ten atoms. The optical permittivity is from r²SCAN in VASP.", "check_against_measurements": {"summary": "Barriers for holes were compared with 18 photoemission values from three groups, mostly of simple oxides on GaN. A change of insulator within one group's values was 0.63 eV off, against 1.03 eV for predicting no change, but among the metal oxides alone it was hardly better than predicting no change. Barriers for electrons failed the same check (1.6 eV off, no better than no change), and oxynitrides, the interface's own dipole and the other properties are unchecked.", "properties": {"barrier for holes": {"bar": "missed, with an error in a change of 0.63 eV, where 0.5 was allowed and predicting no change gives 1.03", "least_change_taken_as_resolved": "0.65 eV"}}, "failed": {"barrier for electrons": "an error in a change of 1.63 eV, against a bar of 0.50 and 1.60 for predicting no change"}}, "known_limit": "Against 12 measured cases on GaN and SiC, ten of this method's conduction edges were within about 0.8 eV, as often high as low. MgO's was about 3 eV too low, and that of an oxide of Al and Ti 1.5 eV too high. So a change in the barrier for electrons between insulators was no better than predicting none.", "caveats": ["By our own rule, a cell is partly crystallised if its cations' strongest Bragg peak is over half a perfect crystal's. Glassy ones have 0.15 to 0.4 of it, and some lie between.", "The hybrid's gaps of these glasses can miss those of real films by about 2 eV either way. Silica's is 9.9 eV against a measured 8.9 (Afanas'ev and Stesmans, 2000), and MgO's barriers on GaN are 2.3 eV for holes and 0.1 for electrons, against a measured 1.2 and 2.8 (Supardan and colleagues, 2019)."], "quench_ps": 14.1, "partly_crystallised": false, "density_g_cm3": 6.289, "optical_permittivity_zz": 3.281, "gap_ev": {"r2scan": 4.82, "hse06": 5.981, "dielectric_dependent_pbe0": 7.285, "dielectric_dependent_pbe0_with_vibrations": 6.817}, "cations": {"B": {"anions_around": 3.062, "median_bond_angstrom": 1.377}, "Hf": {"anions_around": 6.083, "median_bond_angstrom": 2.119}}, "largest_force_left_ev_angstrom": 0.15, "structure_from_learned_potential": {"lattice_angstrom": [[11.477, 0.0, 0.0], [0.0, 11.477, 0.0], [0.0, 0.0, 11.477]], "sites_fractional": [["O", 0.5047, 0.138, 0.5453], ["O", 0.1454, 0.912, 0.481], ["O", 0.3973, 0.0138, 0.4077], ["Hf", 0.7193, 0.4077, 0.1166], ["O", 0.4351, 0.123, 0.9961], ["Hf", 0.6808, 0.7864, 0.8674], ["Hf", 0.425, 0.8174, 0.9916], ["O", 0.9223, 0.105, 0.9089], ["Hf", 0.5012, 0.0797, 0.8464], ["O", 0.1138, 0.8838, 0.7901], ["O", 0.9894, 0.7281, 0.6476], ["O", 0.4404, 0.5316, 0.363], ["O", 0.835, 0.1012, 0.396], ["O", 0.6492, 0.1658, 0.8647], ["O", 0.0718, 0.464, 0.192], ["Hf", 0.4443, 0.7253, 0.694], ["B", 0.1078, 0.1055, 0.1919], ["Hf", 0.9154, 0.1263, 0.0807], ["O", 0.5454, 0.9205, 0.9021], ["Hf", 0.8187, 0.4631, 0.8376], ["O", 0.3132, 0.4045, 0.1686], ["B", 0.5663, 0.5543, 0.5846], ["B", 0.2324, 0.8757, 0.8159], ["Hf", 0.5435, 0.5585, 0.936], ["O", 0.6268, 0.4671, 0.5386], ["O", 0.4296, 0.439, 0.8928], ["O", 0.8998, 0.0219, 0.7058], ["O", 0.4222, 0.6807, 0.8607], ["B", 0.0623, 0.7886, 0.112], ["O", 0.9461, 0.6569, 0.3068], ["O", 0.4485, 0.236, 0.7202], ["O", 0.6256, 0.4889, 0.3074], ["B", 0.3417, 0.6923, 0.2273], ["O", 0.8472, 0.4824, 0.0177], ["O", 0.4116, 0.0396, 0.7046], ["O", 0.5804, 0.5033, 0.0924], ["Hf", 0.9473, 0.9377, 0.8382], ["O", 0.947, 0.4146, 0.4373], ["B", 0.9541, 0.4508, 0.5566], ["O", 0.0721, 0.2075, 0.6687], ["O", 0.4204, 0.7511, 0.2967], ["B", 0.8583, 0.7061, 0.3762], ["O", 0.1616, 0.4898, 0.9599], ["O", 0.3768, 0.2074, 0.168], ["O", 0.5951, 0.0458, 0.3839], ["Hf", 0.9331, 0.5749, 0.1484], ["Hf", 0.0582, 0.7966, 0.3777], ["B", 0.8112, 0.1973, 0.4596], ["B", 0.456, 0.1358, 0.1106], ["O", 0.7385, 0.2767, 0.3924], ["O", 0.5028, 0.5461, 0.6872], ["O", 0.3472, 0.6771, 0.107], ["Hf", 0.4938, 0.9287, 0.2722], ["O", 0.8184, 0.0235, 0.1714], ["Hf", 0.7646, 0.4507, 0.4301], ["Hf", 0.0586, 0.3428, 0.3231], ["O", 0.282, 0.8896, 0.9197], ["O", 0.8564, 0.7792, 0.7934], ["O", 0.5965, 0.7982, 0.7192], ["O", 0.9909, 0.8468, 0.0293], ["O", 0.093, 0.8376, 0.2136], ["O", 0.0564, 0.4424, 0.6131], ["O", 0.9426, 0.5899, 0.7976], ["O", 0.8904, 0.8103, 0.4201], ["Hf", 0.7165, 0.1216, 0.2689], ["B", 0.8718, 0.8153, 0.0351], ["O", 0.1156, 0.2093, 0.4364], ["O", 0.5835, 0.7266, 0.0024], ["O", 0.2972, 0.8356, 0.7209], ["O", 0.8407, 0.7176, 0.0904], ["O", 0.5558, 0.6644, 0.5319], ["Hf", 0.1634, 0.7451, 0.6343], ["O", 0.7598, 0.6409, 0.3981], ["B", 0.6888, 0.2745, 0.8537], ["O", 0.1858, 0.4148, 0.4076], ["Hf", 0.1014, 0.4758, 0.8015], ["O", 0.8316, 0.4627, 0.2432], ["O", 0.0739, 0.0521, 0.0936], ["Hf", 0.2797, 0.5596, 0.4491], ["O", 0.848, 0.2276, 0.5652], ["O", 0.5485, 0.0861, 0.1736], ["O", 0.7718, 0.2401, 0.1412], ["O", 0.4063, 0.9108, 0.1313], ["Hf", 0.5818, 0.6691, 0.3599], ["O", 0.3282, 0.6868, 0.5612], ["O", 0.677, 0.366, 0.9342], ["B", 0.5004, 0.0714, 0.4521], ["O", 0.6935, 0.5987, 0.8469], ["Hf", 0.9161, 0.1959, 0.7233], ["O", 0.9619, 0.3611, 0.826], ["O", 0.8488, 0.4858, 0.5945], ["O", 0.325, 0.4337, 0.5696], ["O", 0.7583, 0.3074, 0.7623], ["O", 0.6252, 0.8218, 0.3002], ["Hf", 0.3936, 0.3968, 0.7333], ["B", 0.3882, 0.3203, 0.2], ["Hf", 0.1822, 0.3078, 0.5772], ["B", 0.4137, 0.1421, 0.6347], ["O", 0.1311, 0.6682, 0.4702], ["B", 0.5118, 0.4505, 0.3145], ["O", 0.0818, 0.6717, 0.0921], ["O", 0.2993, 0.1667, 0.5705], ["O", 0.2519, 0.6311, 0.2771], ["O", 0.0336, 0.2073, 0.2085], ["O", 0.1867, 0.0693, 0.271], ["Hf", 0.2161, 0.535, 0.1108], ["B", 0.9283, 0.697, 0.7411], ["O", 0.1827, 0.6153, 0.7374], ["O", 0.4853, 0.3445, 0.2699], ["Hf", 0.2196, 0.0642, 0.4397], ["O", 0.225, 0.3595, 0.753], ["O", 0.805, 0.8871, 0.9647]]}, "structure_after_r2scan": {"lattice_angstrom": [[11.553, 0.549, -0.194], [0.549, 11.278, 0.35], [-0.194, 0.35, 11.407]], "sites_fractional": [["O", 0.5099, 0.1277, 0.5471], ["O", 0.1259, 0.9289, 0.5004], ["O", 0.4, 0.0116, 0.415], ["Hf", 0.7612, 0.3797, 0.105], ["O", 0.4374, 0.1425, 0.9911], ["Hf", 0.6782, 0.7801, 0.8767], ["Hf", 0.4296, 0.8163, 0.9961], ["O", 0.9357, 0.0874, 0.8732], ["Hf", 0.5143, 0.0866, 0.8531], ["O", 0.1184, 0.8928, 0.7833], ["O", 0.9878, 0.7695, 0.666], ["O", 0.437, 0.5263, 0.3793], ["O", 0.8483, 0.0753, 0.3999], ["O", 0.6659, 0.1603, 0.8719], ["O", 0.0853, 0.4937, 0.1974], ["Hf", 0.4454, 0.7237, 0.6972], ["B", 0.1023, 0.1284, 0.2028], ["Hf", 0.8839, 0.0627, 0.0488], ["O", 0.5544, 0.9194, 0.9201], ["Hf", 0.8222, 0.4606, 0.8137], ["O", 0.3282, 0.4209, 0.1695], ["B", 0.5671, 0.5388, 0.602], ["B", 0.237, 0.8878, 0.8088], ["Hf", 0.5569, 0.5405, 0.9391], ["O", 0.6302, 0.4463, 0.5617], ["O", 0.4388, 0.4303, 0.9062], ["O", 0.9024, 0.0347, 0.6593], ["O", 0.425, 0.6777, 0.8652], ["B", 0.0435, 0.8032, 0.1324], ["O", 0.8881, 0.6684, 0.2616], ["O", 0.4596, 0.2352, 0.7186], ["O", 0.6218, 0.4736, 0.3293], ["B", 0.338, 0.7025, 0.2326], ["O", 0.8608, 0.4772, 0.0027], ["O", 0.4256, 0.0373, 0.7165], ["O", 0.6139, 0.4739, 0.0986], ["Hf", 0.9407, 0.9286, 0.7873], ["O", 0.9409, 0.4374, 0.4487], ["B", 0.9539, 0.462, 0.5665], ["O", 0.0776, 0.214, 0.6597], ["O", 0.4138, 0.7555, 0.3039], ["B", 0.8355, 0.6879, 0.3654], ["O", 0.1472, 0.5072, 0.9676], ["O", 0.3851, 0.2132, 0.1724], ["O", 0.5956, 0.0349, 0.3849], ["Hf", 0.934, 0.5777, 0.1258], ["Hf", 0.0217, 0.8337, 0.4005], ["B", 0.8182, 0.1833, 0.4398], ["B", 0.4604, 0.1434, 0.1073], ["O", 0.7435, 0.2603, 0.3585], ["O", 0.5027, 0.5332, 0.7017], ["O", 0.3469, 0.6909, 0.1121], ["Hf", 0.49, 0.9278, 0.2744], ["O", 0.8038, 0.9777, 0.1792], ["Hf", 0.7621, 0.4168, 0.4535], ["Hf", 0.0495, 0.3672, 0.3175], ["O", 0.288, 0.9015, 0.9118], ["O", 0.8304, 0.7858, 0.7761], ["O", 0.5839, 0.8013, 0.7294], ["O", 0.9688, 0.8748, 0.0485], ["O", 0.0664, 0.8429, 0.2375], ["O", 0.0597, 0.4617, 0.6179], ["O", 0.9391, 0.5946, 0.7839], ["O", 0.8678, 0.7781, 0.429], ["Hf", 0.7175, 0.095, 0.2652], ["B", 0.8661, 0.831, 0.0082], ["O", 0.1194, 0.2224, 0.4375], ["O", 0.5848, 0.7056, 0.0093], ["O", 0.299, 0.8457, 0.7137], ["O", 0.8374, 0.7203, 0.0208], ["O", 0.5567, 0.6539, 0.5466], ["Hf", 0.1661, 0.7577, 0.6388], ["O", 0.7555, 0.6103, 0.4055], ["B", 0.7037, 0.267, 0.8478], ["O", 0.1744, 0.4333, 0.4152], ["Hf", 0.1023, 0.4754, 0.8068], ["O", 0.8747, 0.4296, 0.2284], ["O", 0.0297, 0.0799, 0.1255], ["Hf", 0.2701, 0.569, 0.452], ["O", 0.8437, 0.2438, 0.5363], ["O", 0.5562, 0.079, 0.1679], ["O", 0.7812, 0.1996, 0.12], ["O", 0.411, 0.9196, 0.1259], ["Hf", 0.5768, 0.6535, 0.3729], ["O", 0.3224, 0.6912, 0.5629], ["O", 0.6958, 0.363, 0.921], ["B", 0.5032, 0.0631, 0.4548], ["O", 0.6915, 0.5952, 0.8407], ["Hf", 0.9269, 0.1993, 0.7131], ["O", 0.9716, 0.3572, 0.8224], ["O", 0.8488, 0.4708, 0.6194], ["O", 0.3223, 0.4373, 0.579], ["O", 0.7662, 0.2966, 0.7521], ["O", 0.6203, 0.8054, 0.3044], ["Hf", 0.3907, 0.3945, 0.7476], ["B", 0.396, 0.3234, 0.2109], ["Hf", 0.1866, 0.3178, 0.5764], ["B", 0.4219, 0.1374, 0.6356], ["O", 0.1158, 0.6929, 0.4728], ["B", 0.5102, 0.439, 0.3347], ["O", 0.0742, 0.6944, 0.0941], ["O", 0.3065, 0.1688, 0.5731], ["O", 0.2505, 0.6439, 0.2783], ["O", 0.0896, 0.2487, 0.2041], ["O", 0.1781, 0.0594, 0.2812], ["Hf", 0.2195, 0.5553, 0.1103], ["B", 0.9176, 0.7084, 0.7361], ["O", 0.1836, 0.6147, 0.7406], ["O", 0.4833, 0.3333, 0.2958], ["Hf", 0.2172, 0.0672, 0.4489], ["O", 0.2283, 0.3526, 0.7627], ["O", 0.8024, 0.9182, 0.9371]]}, "run_times": ["r²SCAN and HSE06 on the channel's crystal in our DFT code (4 atoms): 11 s on 16 vCPUs (Intel Xeon).", "melt, quench and vibrations of the glass with PET-MAD, 6 runs (112 atoms): 1,293 to 2,456 s each on 4 vCPUs (AMD EPYC, Intel Xeon).", "r²SCAN relaxation of the glass in our DFT code, 6 runs (112 atoms): 254 to 1,064 s each on 16 vCPUs (AMD EPYC, Intel Xeon).", "levels of the glass in our DFT code, once with HSE06 and twice with dielectric-dependent PBE0, 6 runs (112 atoms): 406 to 943 s each on 16 vCPUs (AMD EPYC, Intel Xeon).", "melt and quench of the insulator on the channel with PET-MAD, 10 runs (289 atoms): 591 to 1,967 s each on 16 vCPUs (AMD EPYC, Intel Xeon).", "r²SCAN relaxation of the stack in our DFT code, 10 runs (379 atoms): 438 to 1,733 s each on 16 vCPUs (Intel Xeon)."]}